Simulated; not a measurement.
{"formula": "La2MgPtO6", "space_group": "P2_1/c", "property": "point defect", "of": {"defect": "F on O's site", "site": ["O", "4e", 0.3372, 0.2129, 0.0446]}, "method": {"name": "HSE06 supercell at one k-point, with the atoms held where r²SCAN left them after a search in PBEsol, and corrected for its size", "program": "VASP 6.6.1, with our DFT code for the band gap and the permittivities, and pydefect 0.10.1 for the correction", "known_error": "Twenty donors' levels were 0.13 eV from measured ones on average, but the eight deeper than 0.1 eV were 0.3 off and the worst 1.2."}, "notes": ["Only the nearest neighbours are listed, so longer bonds may be left out.", "In such a compound of Pt, HSE06's gap may be too wide as well as too narrow, and the levels' depths err with it.", "The remaining notes are on the crystal's structure and ground state.", "In our tests on compounds of Rh, Ir, Pd, Pt or Au with oxygen or a halogen, the gap in r²SCAN was typically 30 to 50% narrower than HSE06's, which may itself be too wide."], "structure": {"cell": {"a": 5.589, "b": 5.642, "c": 9.692, "beta": 125.23}, "sites": [["La", "4e", 0.2589, 0.0414, 0.7498], ["Mg", "2a", 0, 0, 0], ["Pt", "2d", 0.5, 0, 0.5], ["O", "4e", 0.1695, 0.0187, 0.2519], ["O", "4e", 0.2567, 0.7087, 0.0443], ["O", "4e", 0.3372, 0.2129, 0.0446]], "relaxed_in": "r²SCAN", "starting_structure": "a calculated one from the Open Quantum Materials Database"}, "values": {"host_band_gap_eV": 3.9, "stable_charges": [1, 0, -1], "transition_levels": [{"charges": "+1/0", "above_valence_band_eV": 2.0, "below_conduction_band_eV": 1.9}, {"charges": "0/-1", "above_valence_band_eV": 2.54, "below_conduction_band_eV": 1.36}]}, "ground_state": {"method": "r²SCAN", "program": "our DFT code", "energy_above_hull_meV_per_atom": 0, "magnetic_order": "none"}, "notes_on_the_results": {"notes": ["Charges from +1 to −1 were calculated, in a supercell of 80 atoms whose images lie 11.2 Å apart. There, at one mean-value k-point, away from Γ, VASP relaxed 13 defect structures with PBEsol, and then, with r²SCAN, the best at each charge that the defect held. A relaxation stops, often at its first step in the second functional, once it is predicted to gain under 4 meV more in the first or 8 meV in the second, and that gain is counted. One that runs out of steps may have up to 50 meV left. The size correction (after Kumagai and Oba) uses a static permittivity of 18.6 to 19.2 by axis. Of three sites it is on the one that is lowest at a charge of +1, by 0.03 and 0.04 eV in PBEsol. Its other charges were started only there, and on another site its levels may differ.", "VASP then ran HSE06 on three of the defect's structures and on the perfect cell, with the atoms held. Those are the states that were stable in r²SCAN or might become so, and the hybrid hasn't tested any other charge. The valence-band top is the perfect cell's highest level, moved by r²SCAN's step from its k-point to the true top, and the gap of 3.9 eV is HSE06's by our DFT code. These values leave out spin–orbit coupling, which narrows the ground state's gap by 0.09 eV.", "As the Fermi level rises through the gap, the defect's charge goes from +1 to 0, then −1. (+1/0) lies 2.00 eV above the valence-band top and 1.90 eV below the conduction-band bottom. (0/−1) lies 2.54 eV above the valence-band top and 1.36 eV below the conduction-band bottom.", "Counting from the valence-band top, the study from r²SCAN's energies, in the same gap, has (+1/0) at 2.09 eV; (0/−1) at 2.64 eV.", "At a charge of +1, it has 1 Mg at 2.09 Å, 1 Pt at 2.11 Å and 3 La at 2.57 to 2.89 Å, where O had 1 Pt at 2.02 Å, 1 Mg at 2.06 Å and 3 La at 2.44 to 2.80 Å. At a charge of 0, with one unpaired electron and 65% of the atoms' spin on one Pt, it has 1 Mg at 1.93 Å, 1 Pt at 2.39 Å and 3 La at 2.45 to 2.90 Å, where O had 1 Pt at 2.02 Å, 1 Mg at 2.06 Å and 3 La at 2.44 to 2.80 Å, and lies 0.3 Å off the site. At a charge of −1, it has 1 Mg at 1.85 Å, 3 La at 2.35 to 2.94 Å and 1 Pt at 2.55 Å, where O had 1 Pt at 2.02 Å, 1 Mg at 2.06 Å and 3 La at 2.44 to 2.80 Å, and lies 0.5 Å off the site."]}, "run_times": {"this_property": ["Our DFT code, r²SCAN single point (20 atoms, 36 k-points): 13 s on 4 vCPUs (AMD EPYC).", "Our DFT code, HSE06 single point with band energies (20 atoms, 32 k-points, bands at 1 k-point): 1.9 min on 16 vCPUs (AMD EPYC).", "Our DFT code, r²SCAN single point with band energies (20 atoms, 72 k-points, bands at 4 k-points): 22 s on 4 vCPUs (AMD EPYC).", "Our DFT code, r²SCAN DFPT Γ-point phonons, permittivity and Born charges with their ground state (20 atoms, 75 k-points, further k-points of its own for the field's response): 63 s on 16 vCPUs (AMD EPYC).", "pydefect, finite-size charge corrections, 14 runs: 2 to 3 s each on 4 vCPUs (Intel Xeon), summing to 30 s.", "Its runs, timed or not, include those on the perfect crystal, and the semilocal search for the defect's structures."]}}